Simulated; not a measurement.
{"material": "amorphous Si₇₈Zn₂₂ oxide", "family": "silicate glasses and oxynitrides", "design": {"base": "Si", "second": "Zn", "second_percent": 22, "third": null, "third_percent": 0, "fourth": null, "fourth_percent": 0, "nitrogen": 0}, "nominal_atomic_percent": {"O": 64.03, "Si": 28.06, "Zn": 7.91}, "method": "One cell of this glass, which learned potentials quenched from the melt and DFT then relaxed. One cell's values scatter about the glass's. Springs kept the hot anions from pairing. So fast a quench leaves more disorder than a real glass has, and the composition may really crystallise or unmix. VASP then calculated the cells in r²SCAN+rVV10 at one k-point, without spin. A cell counts as relaxed if no force is over 0.15 eV/Å. A learned potential proposes how the ions follow a strain or a field, and directions in which it slides are pinned. That can leave one cell's modulus a fifth too high. The moduli are Voigt's averages, an upper bound. Neighbours are counted within 1.32 times the cation's usual distance to its three nearest anions, and their means are over the cations. The mean bond length averages each kind of bond's median. The formation energy is from the elements' crystals and molecules, whose runs had their own cutoff and k-meshes, with no correction. The electrons' responses are plain r²SCAN's. The spectrum is of independent electrons on a finer mesh, with the empty bands raised by HSE06's shift. Tauc's line is fitted where α is 30,000 to 200,000 per cm, and no gap is given where it ends well below the cells' lowest transitions. The index is at 633 nm, from ε∞ in a finite field, with that spectrum's dispersion.", "check_against_measurements": {"summary": "Against measurements on dense films and bulk glasses of oxides and oxynitrides, this method's mean error, and its root-mean-square error in a change, were: density 1% low and 5% (45 cases); Young's modulus 18% low and 21% (29 cases); index 1% high and 3% (34 cases); dielectric constant κ 3% low and 37% (76 cases); Tauc gap 13% low and 23% (31 cases, and 1 with no value). Over amorphous materials of all sorts, they were 1% high and 2% for 50 bond lengths, and 1% high and 13% for 53 coordination numbers. No formation energy or thermal conductivity was compared.", "properties": {"density": {"bar": "met", "least_change_taken_as_resolved": "12%"}, "Young's modulus": {"bar": "missed, with an error in a change of 21% (23% among films), against a bar of 11% and 64% for predicting no change", "least_change_taken_as_resolved": "26%"}, "refractive index": {"bar": "missed, with an error in a change of 4.1% among films, against a bar of 3.5% and 19% for predicting no change", "least_change_taken_as_resolved": "7%"}, "dielectric constant κ": {"bar": "missed, with an error in a change of 37% (45% among films), against a bar of 15% and 90% for predicting no change", "least_change_taken_as_resolved": "45%"}, "Tauc gap": {"bar": "missed, with an error in a change of 23%, against a bar of 9% and 39% for predicting no change", "least_change_taken_as_resolved": "26%"}, "mean bond length": {"bar": "missed, with an error in a change of 2.7% among films, against a bar of 2% and 22% for predicting no change", "least_change_taken_as_resolved": "4%"}, "mean coordination number": {"bar": "missed, with an error in a change of 13% (15% among films), against a bar of 10% and 69% for predicting no change", "least_change_taken_as_resolved": "17%"}}}, "atoms_in_the_cell": {"O": 64, "Si": 28, "Zn": 8}, "density_g_per_cm3": 2.528, "youngs_modulus_gpa": 66.636, "mean_coordination": 3.972, "mean_bond_length_angstrom": 1.697, "formation_energy_ev_per_atom": -2.731, "bulk_modulus_gpa": 42.479, "shear_modulus_gpa": 26.901, "failures": [], "structure_from_the_learned_potential": {"cubic_cell_side_angstrom": 11.578, "positions_angstrom": {"O": [[3.496, 1.076, 3.914], [10.719, 4.023, 7.35], [2.853, 4.966, 1.712], [10.32, 4.405, 4.791], [3.373, 3.591, 11.066], [8.006, 2.111, 11.211], [9.611, 6.136, 11.149], [3.161, 2.037, 6.324], [5.67, 9.459, 6.591], [6.968, 11.553, 0.63], [8.662, 6.635, 8.659], [5.379, 4.86, 5.815], [6.256, 8.438, 4.219], [11.304, 0.155, 3.145], [8.139, 9.727, 5.66], [0.992, 9.602, 4.271], [7.159, 2.236, 2.138], [5.099, 7.235, 2.076], [11.124, 2.879, 9.841], [1.308, 0.436, 5.281], [7.725, 4.871, 6.854], [5.719, 9.746, 1.971], [4.691, 8.176, 9.969], [10.318, 5.312, 2.294], [9.775, 6.386, 6.378], [8.129, 4.411, 9.871], [4.44, 5.509, 9.659], [7.336, 3.928, 4.285], [10.489, 10.898, 5.51], [3.339, 4.601, 4.269], [4.698, 0.632, 1.645], [0.954, 3.857, 0.294], [9.22, 0.703, 1.581], [9.918, 3.715, 0.391], [1.962, 6.697, 3.271], [4.204, 10.419, 8.585], [7.303, 7.414, 6.445], [3.497, 6.871, 5.727], [4.071, 3.029, 8.612], [1.874, 8.547, 1.21], [0.613, 5.247, 9.08], [0.687, 5.797, 5.963], [7.047, 6.818, 10.693], [7.874, 5.37, 1.31], [0.243, 8.187, 10.675], [0.913, 4.171, 3.307], [1.451, 2.938, 8.112], [4.853, 10.521, 11.148], [3.039, 4.615, 6.891], [3.706, 11.104, 6.075], [5.858, 3.391, 10.456], [2.503, 9.591, 10.399], [2.68, 6.982, 11.07], [11.428, 1.578, 0.734], [3.684, 8.967, 3.488], [2.727, 7.301, 8.493], [5.875, 0.392, 7.383], [2.175, 11.483, 1.863], [8.467, 0.505, 6.876], [2.77, 2.424, 1.761], [6.773, 2.498, 6.202], [8.367, 0.357, 4.264], [10.384, 2.646, 2.927], [7.429, 2.13, 8.691]], "Si": [[10.885, 4.14, 3.319], [2.894, 0.75, 5.375], [2.206, 5.126, 3.254], [8.881, 11.171, 5.559], [10.639, 1.217, 2.137], [4.072, 9.695, 10.01], [4.858, 10.733, 7.153], [7.831, 1.268, 1.002], [2.916, 3.102, 7.477], [0.227, 11.018, 4.556], [8.255, 6.01, 10.088], [4.436, 3.907, 9.919], [6.779, 4.091, 5.81], [2.48, 3.653, 0.799], [0.149, 3.769, 8.605], [3.241, 0.962, 2.298], [6.836, 8.781, 5.709], [8.336, 6.365, 7.08], [5.501, 10.998, 0.962], [7.158, 1.347, 7.318], [5.176, 8.638, 3.02], [1.721, 8.414, 11.196], [9.449, 5.156, 0.931], [3.842, 5.329, 5.635], [10.822, 5.159, 6.143], [3.653, 6.934, 9.71], [11.252, 2.944, 11.459], [7.369, 2.995, 10.039]], "Zn": [[7.697, 2.001, 4.057], [1.998, 9.817, 2.6], [7.168, 4.098, 2.42], [2.372, 8.023, 4.669], [6.33, 6.894, 0.743], [1.751, 6.269, 7.385], [3.093, 7.094, 1.629], [11.4, 6.524, 10.132]]}}, "structure_relaxed_by_dft": {"cubic_cell_side_angstrom": 11.53, "positions_angstrom": {"O": [[3.474, 1.029, 3.919], [10.637, 3.954, 7.36], [2.815, 4.988, 1.746], [10.249, 4.296, 4.816], [3.428, 3.549, 11.113], [8.061, 2.055, 11.091], [9.558, 6.123, 11.123], [3.207, 2.017, 6.322], [5.645, 9.396, 6.563], [6.948, 11.504, 0.592], [8.696, 6.614, 8.61], [5.4, 4.901, 5.649], [6.188, 8.349, 4.191], [11.297, 0.149, 3.159], [8.066, 9.722, 5.536], [1.013, 9.574, 4.288], [7.247, 2.235, 2.079], [5.03, 7.225, 2.001], [11.104, 2.831, 9.822], [1.289, 0.465, 5.316], [7.702, 4.863, 6.812], [5.687, 9.75, 1.998], [4.647, 8.135, 10.025], [10.166, 5.275, 2.337], [9.795, 6.34, 6.338], [8.164, 4.382, 9.794], [4.403, 5.48, 9.681], [7.411, 3.964, 4.22], [10.45, 10.838, 5.529], [3.245, 4.568, 4.289], [4.713, 0.706, 1.655], [0.968, 3.88, 0.285], [9.235, 0.622, 1.51], [9.884, 3.702, 0.41], [1.851, 6.679, 3.307], [4.2, 10.343, 8.573], [7.33, 7.403, 6.402], [3.445, 6.853, 5.715], [4.077, 2.981, 8.647], [1.722, 8.506, 1.216], [0.61, 5.213, 9.045], [0.734, 5.619, 5.951], [6.992, 6.774, 10.572], [7.761, 5.327, 1.24], [0.178, 8.183, 10.555], [0.843, 4.122, 3.255], [1.471, 2.928, 8.066], [4.79, 10.51, 11.143], [3.145, 4.595, 6.914], [3.646, 11.004, 6.074], [5.899, 3.408, 10.458], [2.462, 9.566, 10.388], [2.594, 6.957, 11.036], [11.438, 1.604, 0.788], [3.625, 8.908, 3.433], [2.729, 7.277, 8.457], [5.809, 0.399, 7.313], [2.208, 11.442, 1.797], [8.397, 0.515, 6.811], [2.735, 2.454, 1.843], [6.706, 2.523, 6.14], [8.436, 0.413, 4.195], [10.233, 2.591, 2.942], [7.359, 2.136, 8.613]], "Si": [[10.769, 4.095, 3.321], [2.885, 0.734, 5.387], [2.119, 5.111, 3.278], [8.846, 11.145, 5.504], [10.608, 1.174, 2.134], [4.035, 9.661, 10.013], [4.827, 10.661, 7.13], [7.859, 1.239, 0.942], [2.957, 3.08, 7.479], [0.235, 10.978, 4.588], [8.24, 5.984, 10.025], [4.454, 3.878, 9.939], [6.784, 4.096, 5.725], [2.473, 3.661, 0.843], [0.158, 3.724, 8.584], [3.241, 0.979, 2.3], [6.802, 8.738, 5.655], [8.349, 6.343, 7.036], [5.482, 10.993, 0.979], [7.086, 1.366, 7.235], [5.13, 8.594, 2.982], [1.634, 8.392, 11.145], [9.353, 5.131, 0.933], [3.841, 5.319, 5.604], [10.787, 5.064, 6.143], [3.609, 6.902, 9.707], [11.226, 2.944, 11.433], [7.385, 2.977, 9.97]], "Zn": [[8.057, 2.142, 3.931], [1.961, 9.804, 2.568], [7.017, 4.074, 2.367], [2.322, 8.027, 4.673], [6.248, 6.864, 0.661], [1.784, 6.22, 7.339], [2.996, 7.089, 1.652], [11.31, 6.498, 10.052]]}}, "run_times": ["melt and quench on the learned potential PET-MAD-S 1.6 (with VASP's single points, to correct its pressure), 6 runs (100 atoms): 5,535 to 5,880 s each on 4 vCPUs (AMD EPYC).", "r²SCAN+rVV10 relaxation in VASP, 6 runs (100 atoms): 511 to 3,012 s each on 16 vCPUs (AMD EPYC).", "r²SCAN response to a field in VASP, 4 runs (100 atoms): 1,295 to 1,739 s each on 16 vCPUs (AMD EPYC).", "r²SCAN response to a field in VASP (again, by damped steps, as the Born charges had missed their sum rule), 3 runs (100 atoms): 1,058 to 1,647 s each on 16 vCPUs (AMD EPYC, Intel Xeon).", "r²SCAN+rVV10 force constants in VASP, 4 runs (100 atoms): 1,351 to 2,055 s each on 16 vCPUs (AMD EPYC, Intel Xeon).", "r²SCAN+rVV10 elastic constants in VASP, 6 runs (100 atoms): 1,616 to 2,989 s each on 16 vCPUs (AMD EPYC).", "HSE06 levels in VASP, 4 runs (100 atoms): 176 to 262 s each on 16 vCPUs (AMD EPYC, Intel Xeon).", "r²SCAN optical spectrum in VASP, 4 runs (100 atoms): 420 to 949 s each on 16 vCPUs (AMD EPYC, Intel Xeon)."]}